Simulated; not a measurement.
{"material": "amorphous SiO₂/largely crystalline HfO₂ with an oxide layer of 75% Be and 25% Tb", "family": "dipole layers between amorphous silica and largely crystalline hafnia", "design": {"dopant": "Be", "codopant": "Tb", "share": 25}, "added_cations_1e14_per_cm2": {"Be": 5.44, "Tb": 1.81}, "method": "Learned potentials made this structure. NEP89 quenched the two films, and PET-MAD relaxed them, and then, with every mass set to 25 u, melted the middle of the stack at 5000 K, held it at 3200 K for 4.5 ps, cooled it to 1400 K in 9 ps and then to 100 K, and relaxed it. r²SCAN in our DFT code at 500 eV (PAW, Γ point, dipole correction) then relaxed it for up to 12 steps, towards 0.12 eV/Å. Atoms tagged 0 stayed where the potentials put them, and those tagged 2 moved as one body. The undoped stacks' and crystalline oxides' values were calculated beforehand in our DFT code, with the same PAW files. A threshold shift is the vacuum step of a blank, which is the same stack with a layer of HfO₂, less this stack's. The learned potential is poor for open 4f shells, so it melted Y in place of Tb, and only the DFT relaxation tells the two apart. There Tb is trivalent, with its 4f electrons held in the core, so their levels are left out of the gap.", "check_against_measurements": "This method missed its check: for six elements, differences between mean shifts were 0.32 V off, where 0.25 was allowed and predicting no change gives 0.44. That supports a large change's direction, and not its size. The other quantities are unchecked. No measured shift was compared for Be. No measured shift was compared for Tb.", "limits": "There is no silicon channel, gate metal or fixed charge, and the layer was put at the interface by hand. The potentials have no explicit long-range electrostatics. PET-MAD's energies favour large dipoles more than r²SCAN's do, so it probably exaggerates differences between layers. The slab's free faces can set its gap. The melt's height is fixed by an assumed volume for each oxide, which the added thickness mostly repeats.", "note": "This is one small glass. Its step scatters from glass to glass by 0.6 to 1.2 V, depending on the layer, so only the mean of many is a prediction. A state's shares are as our DFT code divides it among the atoms, and another division would give other shares.", "caution": "Some of these results are doubtful; see the notes after them.", "zero_of_the_shifts": "The blank only adds HfO₂ to HfO₂, which should shift nothing, yet its vacuum step lies 0.26 ± 0.05 V from that of the stack with no layer, for an unknown cause. So the zero of these shifts is unsure by about that much, and those from the blank were mostly more negative than the measured ones. This layer's mean shift is negative from the blank and positive from the stack with no layer, so the calculation doesn't show which way it moves a threshold.", "threshold_shift_of_all_cells_V": {"mean": -0.131, "standard_error": 0.073, "cells": 128, "mean_from_the_stack_with_no_layer": 0.133}, "r2SCAN": {"vacuum_step_hafnia_less_silica_eV": -1.945, "slab_gap_eV": 4.009, "highest_filled_state_shares": {"O": 0.95, "Si": 0.03, "Hf": 0.02, "Be": 0.0, "Tb": 0.0}, "lowest_empty_state_shares": {"O": 0.43, "Si": 0.0, "Hf": 0.57, "Be": 0.01, "Tb": 0.0}, "threshold_shift_V": 0.168, "largest_force_left_eV_per_angstrom": 0.109, "dopants": {"Be": {"effective_coordination_number": 3.11, "oxygen_bond_angstrom": 1.554, "share_of_its_oxygens_on_Si": 0.38, "share_of_its_oxygens_on_Hf": 0.81}, "Tb": {"effective_coordination_number": 6.15, "oxygen_bond_angstrom": 2.359, "share_of_its_oxygens_on_Si": 0.53, "share_of_its_oxygens_on_Hf": 0.73}}, "Si_O_Si_bridges": 39, "oxygens_on_one_Si": 18, "O_O_bonds": 0}, "structure_from_the_learned_potentials": {"cell_angstrom": [10.5, 10.5, 29.0], "elements": "O O Si O Si Si Si O O O O Si O O O O O O O Si O Si O Si O Si Si O O Si O Si O O O O O Si O O Si O Si Si O O Si O O O O Si Si O O O Si O Si O O O O O O O O Si O Si Si O O O O O Hf O O Hf Hf Hf O O Hf O O O O O Hf O O Hf Hf Hf Hf O O O O O Hf O Hf O O O Hf O O O O O O O Hf Hf Hf Hf Hf O Hf Hf O O O O O O Hf O O Hf O O O Hf O O Hf O O O Be O O Be O O O O Be O Be Tb O Be Tb O Be", "tags": "10101110010010010110101010010010010000111011101000000100111001110110001011212111111121122221121212111121122121122222111111212111111121111221111111111111111111111", "positions_angstrom": [[3.663, 1.396, 10.374], [4.858, 1.587, 7.966], [4.736, 6.58, 9.819], [4.294, 5.002, 7.044], [0.596, 3.543, 11.589], [3.679, 0.928, 11.938], [1.423, 4.628, 14.025], [9.667, 4.363, 6.449], [8.791, 8.791, 8.592], [3.856, 2.059, 13.104], [9.619, 6.216, 8.112], [8.195, 3.984, 7.07], [9.133, 2.155, 14.497], [8.882, 0.385, 5.497], [7.023, 5.058, 6.713], [10.2, 4.116, 10.384], [2.601, 3.229, 6.233], [1.773, 2.232, 16.915], [8.289, 2.373, 10.913], [2.325, 1.642, 6.334], [0.235, 4.376, 12.939], [7.65, 1.052, 6.343], [3.498, 5.783, 10.502], [9.894, 7.629, 8.848], [8.976, 1.354, 16.817], [5.708, 5.776, 7.301], [1.197, 8.036, 6.573], [8.793, 6.216, 15.392], [0.794, 8.129, 8.17], [0.125, 5.529, 7.018], [9.389, 0.172, 10.165], [8.999, 10.402, 8.598], [2.305, 1.253, 7.937], [4.773, 4.423, 12.155], [0.942, 1.291, 5.591], [7.701, 0.554, 7.895], [5.988, 5.991, 8.889], [3.509, 1.893, 8.843], [8.906, 0.276, 12.631], [5.396, 7.364, 11.046], [3.275, 4.856, 11.801], [0.524, 9.231, 5.72], [8.65, 2.705, 15.902], [6.408, 7.898, 12.127], [5.484, 8.358, 16.404], [8.339, 3.732, 8.666], [10.01, 5.482, 16.185], [3.242, 3.494, 8.853], [4.696, 9.592, 7.409], [5.389, 7.23, 6.64], [7.774, 2.646, 6.29], [4.857, 0.524, 6.708], [4.173, 8.086, 7.317], [7.685, 4.896, 10.934], [3.883, 7.493, 8.811], [3.593, 0.827, 5.724], [8.587, 3.835, 10.232], [7.71, 6.955, 12.384], [1.792, 9.627, 13.401], [1.544, 5.079, 7.678], [6.196, 0.616, 5.81], [0.251, 1.956, 11.718], [7.18, 9.262, 11.688], [9.911, 7.593, 10.48], [0.556, 6.672, 5.952], [2.304, 0.088, 12.198], [2.183, 3.733, 11.375], [10.387, 0.167, 6.077], [2.803, 8.039, 6.456], [2.924, 4.26, 7.448], [9.326, 1.257, 11.397], [10.269, 0.291, 7.688], [5.185, 2.805, 19.941], [8.571, 1.157, 20.745], [6.223, 4.522, 21.679], [6.597, 1.913, 13.234], [1.948, 6.269, 22.656], [5.2, 6.204, 19.984], [3.004, 8.594, 13.788], [5.157, 10.315, 16.536], [7.401, 8.105, 15.599], [2.775, 1.626, 15.358], [5.595, 4.792, 17.75], [8.677, 7.812, 20.714], [9.633, 1.02, 22.434], [7.47, 6.515, 18.936], [7.075, 10.24, 15.352], [6.221, 1.022, 21.686], [8.419, 2.77, 22.78], [3.278, 8.02, 22.617], [7.111, 6.274, 21.061], [10.379, 6.135, 17.653], [1.402, 0.15, 14.656], [1.948, 9.766, 22.659], [4.193, 8.024, 20.781], [7.112, 2.771, 21.061], [1.692, 2.587, 18.794], [8.417, 6.264, 22.776], [8.254, 9.697, 19.239], [4.548, 2.009, 16.346], [0.562, 0.511, 18.817], [3.134, 10.104, 16.898], [9.635, 4.52, 22.421], [0.818, 5.522, 15.222], [5.89, 2.665, 17.765], [3.274, 1.018, 22.607], [0.197, 2.762, 21.717], [2.021, 3.241, 14.519], [7.112, 9.772, 21.064], [8.648, 4.533, 20.618], [2.771, 6.286, 20.787], [8.417, 9.766, 22.786], [0.196, 6.268, 21.72], [0.195, 9.766, 21.729], [6.221, 8.022, 21.688], [0.908, 4.515, 23.493], [3.982, 4.521, 20.676], [4.211, 0.998, 20.784], [6.61, 0.052, 13.373], [1.981, 6.492, 18.443], [5.428, 3.436, 13.696], [10.222, 2.937, 19.008], [9.634, 8.02, 22.429], [9.176, 7.845, 18.669], [3.276, 4.522, 22.605], [3.299, 8.029, 18.941], [2.743, 2.782, 20.82], [2.75, 9.753, 20.788], [7.7, 2.845, 19.002], [4.653, 4.617, 15.15], [9.174, 8.596, 12.062], [5.202, 9.759, 20.223], [0.908, 1.02, 23.503], [9.142, 1.001, 18.761], [2.562, 4.503, 18.942], [8.519, 8.726, 14.041], [5.646, 8.238, 13.552], [1.947, 2.767, 22.654], [0.907, 8.014, 23.501], [0.703, 8.207, 18.818], [2.215, 9.784, 18.644], [9.528, 3.96, 16.458], [3.155, 1.096, 19.052], [6.411, 6.236, 15.593], [7.571, 5.379, 12.311], [2.616, 5.511, 13.216], [4.821, 10.266, 12.184], [6.062, 5.942, 18.632], [0.429, 8.896, 12.983], [7.08, 3.152, 16.13], [6.216, 0.754, 17.986], [2.798, 6.616, 16.752], [8.983, 3.739, 19.318], [7.158, 4.662, 13.608], [4.35, 9.363, 13.502], [4.066, 6.908, 15.108], [8.79, 8.594, 16.889], [5.678, 5.012, 16.224], [9.577, 0.098, 14.891], [4.652, 0.0, 14.582], [7.538, 5.497, 14.81]]}, "structure_after_r2SCAN": {"cell_angstrom": [10.5, 10.5, 29.0], "elements": "O O Si O Si Si Si O O O O Si O O O O O O O Si O Si O Si O Si Si O O Si O Si O O O O O Si O O Si O Si Si O O Si O O O O Si Si O O O Si O Si O O O O O O O O Si O Si Si O O O O O Hf O O Hf Hf Hf O O Hf O O O O O Hf O O Hf Hf Hf Hf O O O O O Hf O Hf O O O Hf O O O O O O O Hf Hf Hf Hf Hf O Hf Hf O O O O O O Hf O O Hf O O O Hf O O Hf O O O Be O O Be O O O O Be O Be Tb O Be Tb O Be", "tags": "10101110010010010110101010010010010000111011101000000100111001110110001011212111111121122221121212111121122121122222111111212111111121111221111111111111111111111", "positions_angstrom": [[3.736, 1.42, 10.367], [4.858, 1.587, 7.966], [4.769, 6.602, 9.808], [4.294, 5.002, 7.044], [0.705, 3.531, 11.572], [3.809, 0.946, 11.916], [1.632, 4.615, 13.985], [9.667, 4.363, 6.449], [8.791, 8.791, 8.592], [4.027, 2.045, 13.116], [9.619, 6.216, 8.112], [8.195, 3.984, 7.07], [9.46, 2.162, 14.404], [8.882, 0.385, 5.497], [7.023, 5.058, 6.713], [10.283, 4.113, 10.384], [2.601, 3.229, 6.233], [2.221, 2.325, 16.888], [8.365, 2.392, 10.911], [2.325, 1.642, 6.334], [0.405, 4.375, 12.933], [7.65, 1.052, 6.343], [3.587, 5.754, 10.502], [9.894, 7.629, 8.848], [9.357, 1.382, 16.736], [5.708, 5.776, 7.301], [1.197, 8.036, 6.573], [9.041, 6.218, 15.392], [0.794, 8.129, 8.17], [0.125, 5.529, 7.018], [9.423, 0.167, 10.162], [8.999, 10.402, 8.598], [2.305, 1.253, 7.937], [4.928, 4.339, 12.101], [0.942, 1.291, 5.591], [7.701, 0.554, 7.895], [5.988, 5.991, 8.889], [3.509, 1.893, 8.843], [8.978, 0.288, 12.612], [5.448, 7.408, 11.016], [3.425, 4.787, 11.766], [0.524, 9.231, 5.72], [9.029, 2.732, 15.811], [6.509, 7.916, 12.06], [5.762, 8.392, 16.406], [8.339, 3.732, 8.666], [10.317, 5.526, 16.138], [3.242, 3.494, 8.853], [4.696, 9.592, 7.409], [5.389, 7.23, 6.64], [7.774, 2.646, 6.29], [4.857, 0.524, 6.708], [4.173, 8.086, 7.317], [7.767, 4.921, 10.896], [3.883, 7.493, 8.811], [3.593, 0.827, 5.724], [8.667, 3.848, 10.215], [7.801, 6.972, 12.327], [1.948, 9.659, 13.379], [1.544, 5.079, 7.678], [6.196, 0.616, 5.81], [0.34, 1.945, 11.675], [7.295, 9.273, 11.631], [9.979, 7.588, 10.47], [0.556, 6.672, 5.952], [2.433, 0.117, 12.169], [2.302, 3.683, 11.367], [10.387, 0.167, 6.077], [2.803, 8.039, 6.456], [2.924, 4.26, 7.448], [9.4, 1.273, 11.381], [10.269, 0.291, 7.688], [5.643, 2.884, 19.86], [9.043, 1.238, 20.656], [6.705, 4.6, 21.575], [6.786, 1.918, 13.275], [2.43, 6.346, 22.552], [5.656, 6.286, 19.902], [3.152, 8.608, 13.71], [5.472, 10.356, 16.478], [7.669, 8.117, 15.602], [3.093, 1.62, 15.279], [5.964, 4.852, 17.695], [9.161, 7.879, 20.602], [10.115, 1.098, 22.33], [7.89, 6.601, 18.81], [7.309, 10.253, 15.301], [6.703, 1.1, 21.582], [8.901, 2.847, 22.676], [3.76, 8.098, 22.513], [7.593, 6.352, 20.957], [10.715, 6.192, 17.593], [1.647, 0.175, 14.655], [2.43, 9.844, 22.555], [4.662, 8.104, 20.675], [7.593, 2.849, 20.957], [2.136, 2.658, 18.744], [8.899, 6.342, 22.672], [8.707, 9.796, 19.15], [4.948, 2.057, 16.171], [1.02, 0.617, 18.795], [3.429, 10.205, 16.813], [10.117, 4.598, 22.317], [1.093, 5.605, 15.142], [6.26, 2.708, 17.649], [3.756, 1.096, 22.503], [0.678, 2.84, 21.614], [2.222, 3.241, 14.499], [7.593, 9.85, 20.96], [9.13, 4.622, 20.504], [3.229, 6.362, 20.699], [8.898, 9.844, 22.683], [0.678, 6.345, 21.616], [0.677, 9.844, 21.625], [6.702, 8.1, 21.584], [1.39, 4.593, 23.39], [4.44, 4.594, 20.567], [4.694, 1.072, 20.677], [6.756, 0.059, 13.333], [2.371, 6.567, 18.398], [5.636, 3.448, 13.687], [10.662, 3.029, 18.916], [10.115, 8.098, 22.326], [9.591, 7.929, 18.548], [3.758, 4.6, 22.502], [3.712, 8.097, 18.857], [3.218, 2.854, 20.734], [3.226, 9.83, 20.699], [8.138, 2.918, 18.9], [4.888, 4.665, 15.126], [9.284, 8.634, 12.021], [5.676, 9.823, 20.136], [1.39, 1.098, 23.399], [9.614, 1.12, 18.679], [3.0, 4.583, 18.884], [8.653, 8.687, 13.976], [5.765, 8.261, 13.49], [2.429, 2.845, 22.55], [1.389, 8.092, 23.397], [1.106, 8.297, 18.72], [2.622, 9.858, 18.588], [9.911, 3.978, 16.386], [3.632, 1.163, 18.957], [6.654, 6.283, 15.513], [7.697, 5.412, 12.266], [2.824, 5.483, 13.172], [4.962, 10.296, 12.131], [6.474, 6.017, 18.537], [0.522, 9.016, 13.02], [7.471, 3.187, 16.066], [6.52, 0.811, 17.934], [3.09, 6.67, 16.69], [9.419, 3.83, 19.193], [7.359, 4.681, 13.572], [4.508, 9.377, 13.435], [4.3, 6.933, 14.982], [9.157, 8.684, 16.775], [5.905, 5.102, 16.183], [9.814, 0.056, 14.819], [4.848, -0.025, 14.538], [7.785, 5.507, 14.77]]}, "notes_on_the_results": {"known_limit": "Where our DFT code holds a lanthanide's 4f shell in the core, it uses pslibrary's PAW files with an added f projector. That projector was set by agreement with VASP, so a repeat in VASP isn't wholly independent. "}, "run_times": ["melt and quench of 2 cells with the learned potential PET-MAD, 64 runs (161 atoms): 2,638 to 6,477 s each on 4 vCPUs (AMD EPYC, Intel Xeon).", "r²SCAN relaxation in our DFT code, 128 runs (161 atoms): 132 to 972 s each on 16 vCPUs (AMD EPYC, Intel Xeon).", "HSE06 single point in our DFT code, 4 runs (161 atoms): 801 to 875 s each on 16 vCPUs (AMD EPYC, Intel Xeon)."]}